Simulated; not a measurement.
{"formula": "LaOs4B4", "space_group": "P4_2/n", "property": "Bader charges", "method": {"name": "r²SCAN, with Bader's analysis of the density", "program": "our DFT code", "known_error": "In our tests on over 100 crystals, our DFT code's and VASP's mean charges of an element differed by 0.01 e in the median, and by about 0.3 e at most, in perchlorates, where our DFT code's match a calculation with all the electrons."}, "notes": ["A Bader charge is not an oxidation state: in a salt it's usually smaller, and in an alloy it also counts how the atoms share the space.", "Our own script averages the atoms' charges, and gives any maximum of the density on a bond between two like atoms of a non-metal or metalloid to those atoms.", "Electrons between the atoms, as in an electride, count as an atom's unless the density has a maximum there.", "The values leave out spin–orbit coupling."], "values": {"mean_charges_e": {"La": 1.64, "Os": -0.24, "B": -0.18}, "mean_basin_volumes_Å3": {"La": 19.4, "Os": 16.3, "B": 7.9}}, "structure": {"origin_choice": 2, "cell": {"a": 7.642, "c": 3.983}, "sites": [["La", "2a", 0.25, 0.25, 0.25], ["Os", "8g", 0.105, 0.6443, 0.1411], ["B", "8g", 0.031, 0.9143, 0.1416]], "relaxed_in": "r²SCAN", "starting_structure": "a calculated one from the Materials Project"}, "ground_state": {"method": "r²SCAN", "program": "our DFT code", "energy_above_hull_meV_per_atom": 0, "magnetic_order": "none"}, "run_times": {"this_property": ["Our DFT code, r²SCAN single point with Bader charges (18 atoms, 400 k-points): 29 s on 16 vCPUs (AMD EPYC)."]}}